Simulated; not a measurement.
{"formula": "Sr2Mg3Si4", "space_group": "C2/m", "property": "optical response and colour of a metal", "method": {"name": "r²SCAN", "program": "dft", "known_error": "In our tests on 21 metals, its reflectance near 633 nm missed the measured one by 4 percentage points in the median, but by 19 to 28 in copper, TiN and AuAl₂, and in an earlier test by 38 in VN."}, "notes": ["The spectrum is that of independent particles, without local fields or spin–orbit coupling. The free electrons' damping isn't calculated, but taken as 0.1 eV. The transitions between bands are smeared by 0.1 eV, and their lifetimes, which would smooth peaks and dips, are left out.", "A reflectance is a flat surface's at normal incidence, and the colour is that of its mirror reflection in daylight. They and ε are means over polarisations. The film is free-standing and has that mean ε, and the sunlight is AM1.5G. The sphere is far smaller than the wavelength, and a value for a range is a mean over photon energy.", "The lowest plasmon is taken as the first energy at which ε₁ rises through zero with an ε₂ under 2, or under 5 if that zero is sharp. The strongest peak of energy loss can lie far higher. Over 8 eV ε₁ often grazes zero, so the plasmon can be many eV wide, and another zero could have counted. Its energy hasn't been tested against measurement."], "values": {"unscreened_plasma_energy_of_free_electrons_eV": 1.94, "least_unscreened_plasma_energy_over_polarisations_eV": 1.41, "polarisation_of_plasmon_and_onset": "in the direction in which the crystal conducts best", "lowest_plasmon_eV": 13.35, "interband_onset_eV": null, "reflectance_percent": {"450 nm": 46, "550 nm": 44, "633 nm": 43, "650 nm": 42}, "permittivity_at_633_nm": {"ε1": 11, "ε2": 14}, "interband_ε2": {"0.5 eV": 24, "0.75 eV": 18, "1 eV": 13, "1.25 eV": 13, "1.5 eV": 12, "2 eV": 14, "3 eV": 17, "5 eV": 7.0}, "colour_CIELAB": {"L*": 72, "a*": 0, "b*": -2, "C*": 2}, "sunlight_absorbed_by_an_opaque_piece_percent": 56, "daylight_through_a_10_nm_film_percent": 27, "width_of_hyperbolic_range_eV": 0.0, "absorption_of_a_small_sphere_in_water_um2_per_um3": {"400 to 700 nm": 11, "700 to 1350 nm": 6.1}, "mean_interband_ε2_from_800_to_2500_nm": 15}, "structure": {"cell": {"a": 12.032, "b": 4.494, "c": 15.184, "beta": 94.77}, "sites": [["Sr", "4i", 0.0548, 0, 0.3651], ["Sr", "4i", 0.1509, 0, 0.0907], ["Mg", "4i", 0.1135, 0, 0.8475], ["Mg", "4i", 0.2219, 0, 0.569], ["Mg", "4i", 0.3318, 0, 0.2953], ["Si", "4i", 0.289, 0, 0.7481], ["Si", "4i", 0.4016, 0, 0.4714], ["Si", "4i", 0.4331, 0, 0.0543], ["Si", "4i", 0.4845, 0, 0.7943]], "relaxed_in": "r²SCAN", "starting_structure": "a guess, made by putting other elements into another crystal's structure, and relaxing or resizing it with learned potentials"}, "ground_state": {"method": "r²SCAN", "program": "dft", "energy_above_hull_meV_per_atom": 2, "magnetic_order": "none"}, "notes_on_the_results": {"notes": ["The free electrons' plasma energy is 1.94 eV (2.2 along b, 2.1 nearly perpendicular to the bc plane and 1.4 at 3° from c). The plasmon is given for light polarised in the direction in which the crystal conducts best. That polarisation's ε₁ first rises through zero at 1.15 eV, but with an ε₂ of 7.8 that is too damped to count as a plasmon. The lowest zero that is sharp, or has little loss, is the plasmon at 13.35 eV.", "Up to 8 eV, the mean ε₂ of the transitions between bands has a local peak of 17 at 3.0 eV. For light polarised in the direction in which the crystal conducts best, the ε₂ of the transitions between bands is already over 1 at 0.3 eV, the lowest energy that is looked at, so no onset is given. A clear window, in which it stays under 1 just above the plasmon, is looked for only where the plasmon lies under 5 eV.", "At 633 nm, by axis, ε is 8.4 + 18i at 18° from a, 9.9 + 9.5i along b and 15 + 15i at 13° from c. Depending on the polarisation, the reflectance runs from 36 to 47%, a contrast of 10 points by the unrounded values.", "Between 0.5 and 5 eV, a small sphere of it in water absorbs with its most prominent peak at 1.12 eV, where its cross-section for each volume is 6.8 μm² per μm³ and ε is −0.84 + 8.1i for the polarisation that absorbs most. By 5 eV that cross-section has risen further, to 71. The sphere's plasmon needs ε₁ near −3.5 and a small ε₂.", "From 0.3 eV, the lowest energy that is looked at, to 1.14 eV, ε₁ is negative for one polarisation and positive for another, and that is the widest of several such stretches. But to count as hyperbolic it has to be larger in size than ε₂ in both, and no such range is 0.05 eV wide. Within that stretch it comes nearest at 0.56 eV, where ε is −19 + 25i along b and 12 + 16i at 17° from c."]}, "run_times": {"this_property": ["r²SCAN single point with independent-particle optics (18 atoms, 160 k-points, 135 empty bands, k·p interpolation between the k-points): 51 min on 16 vCPUs (AMD EPYC)."]}}